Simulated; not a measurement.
{"formula": "Ba2LaBiO6", "space_group": "C2/m", "property": "doping limits", "method": {"name": "r²SCAN supercells of the charged native defects, at one k-point, corrected for their size, and set against HSE06's band edges", "program": "VASP 6.6.1, with our DFT code for the band edges and the permittivity, and pydefect 0.10.1 for the correction", "known_error": "Where two crystals' limits differed by 0.75 eV or more, the one with the lower value had reached the higher measured carrier density in 26 of 26 p-type pairs, mostly against three oxides, and 36 of 47 n-type ones, and in wide gaps the limits can be too hopeful by 0.7 eV or more."}, "notes": ["The limits are from vacancies of Ba, La, Bi and O; interstitial Ba, La, Bi and O; the antisites O on Ba, O on La, O on Bi, Ba on O, La on O, La on Ba, Bi on O, Bi on Ba, Bi on La, Ba on La, Ba on Bi and La on Bi. Net charges are in brackets, with any spin. With its electrons paired, each is taken at its usual charges, or, if it has none, at growing charges of both signs, up to one that is too great for it, and beyond 4 only as far as its ions' full charges lead. Unpaired electrons are tried where one of those states has a level for them. A listed state needn't be the defect's stable one anywhere in the gap, and at a high charge may include carriers that the host traps beside it. The supercell has 60 atoms, and its images lie 10.7 Å apart. There, at one mean-value k-point, away from Γ, VASP relaxed 126 defect structures with PBEsol, and then, with r²SCAN, each defect's best at each charge that it held. A relaxation stops, often at its first step in the second functional, once it is predicted to gain under 4 meV more in the first or 8 meV in the second, and that gain is counted. One that runs out of steps may have up to 50 meV left. The size correction (after Kumagai and Oba) uses a static permittivity of 19 to 29 by axis.", "A limit is the Fermi level at which the first of these native defects costs nothing, and says nothing of whether a dopant dissolves or is shallow.", "The remaining notes are on the crystal's structure and ground state.", "The gap in r²SCAN is typically 20 to 30% too narrow, by our tests."], "caution": "Some of these results are doubtful; see the notes after them.", "values": {"host_band_gap_eV": 3.5, "p_type_limit_above_valence_band_eV": 1.18, "n_type_limit_below_conduction_band_eV": 0.21, "growth_for_these_limits": "the best for each doping", "are_only_lower_bounds": true}, "structure": {"cell": {"a": 10.715, "b": 6.205, "c": 6.27, "beta": 125.11}, "sites": [["Ba", "4i", 0.2475, 0, 0.739], ["La", "2a", 0, 0, 0], ["Bi", "2d", 0, 0.5, 0.5], ["O", "4i", 0.266, 0, 0.1887], ["O", "8j", 0.043, 0.2613, 0.3099]], "relaxed_in": "r²SCAN", "starting_structure": "a calculated one from the Materials Project"}, "ground_state": {"method": "r²SCAN", "program": "our DFT code", "energy_above_hull_meV_per_atom": 0, "magnetic_order": "none"}, "notes_on_the_results": {"notes": ["Aligned by the mean electrostatic potential, HSE06's valence-band top lies 0.64 eV below r²SCAN's, and its conduction-band bottom 0.26 eV above r²SCAN's, whose gap is 2.59 eV with the supercell's settings. These values leave out spin–orbit coupling, which narrows the ground state's gap by 0.03 eV. The chemical potentials are bounded by the crystal's competing phases, calculated in our DFT code with r²SCAN at 0 K, and by O₂ at 1000 K and 1 bar, with free energies from CODATA and the NIST-JANAF tables. Any lower form of its own formula is ignored.", "p-type limit: 1.18 eV, counted from the valence-band top into the gap. With the Fermi level there, the O vacancy (2+) costs nothing. This is in the growth that favours p-type doping most, with chemical potentials, counted from the elements at 0 K, of −4.42 eV for Ba, −7.56 eV for La, −3.00 eV for Bi and −1.10 eV for O, in equilibrium with O₂ gas at 1000 K and 1 bar, solid La₂O₃ from the Materials Project and solid BaO from the Materials Project.", "In that growth, with the Fermi level at the valence-band top, the formation energies, in the order in which the donors would pin it, are −2.35 eV for the O vacancy (2+), −1.03 eV for La on Ba (+), −2.00 eV for Bi on La (2+), −0.22 eV for the O vacancy (+, spin 1/2), −0.64 eV for Bi on Ba (3+), −0.64 eV for Ba on O (4+), −0.12 eV for Bi on La (+, spin 1/2), 0.14 eV for Bi on Ba (2+, spin 1/2), 0.56 eV for interstitial La (3+), 0.85 eV for interstitial Bi (3+), 1.24 eV for Ba on O (3+, spin 1/2), 0.74 eV for Bi on Ba (+), 2.62 eV for Bi on O (3+), 1.81 eV for interstitial Ba (2+), 2.76 eV for interstitial La (2+, spin 1/2), 3.26 eV for interstitial Bi (2+, spin 1/2), 3.66 eV for Ba on O (2+), 4.43 eV for Bi on O (2+, spin 1/2), 5.28 eV for O on Bi (2+, spin 3/2), 8.46 eV for O on Bi (3+), 4.56 eV for interstitial Ba (+, spin 1/2), 5.16 eV for O on La (+), 6.50 eV for O on Bi (+, spin 1) and 6.91 eV for Bi on O (+). Where a defect costs more at a greater charge, by these energies it never takes that charge with the Fermi level in the gap. For a lower form of interstitial Ba (2+), a lower form of interstitial La (3+), interstitial Bi (5+), interstitial Bi (4+), O on Ba (+), a lower form of Ba on O (2+), a lower form of Ba on O (4+), La on O (+), La on O (3+), La on O (5+), a lower form of Bi on O (3+), Bi on O (5+) and Bi on O (4+) there is only a rough estimate from PBEsol, by which each would pin the Fermi level later. Around the O vacancy (2+), its nearest Bi (at first 2.11 Å away) moves about 0.1 Å outwards, and its nearest La (at first 2.38 Å away) moves about 0.05 Å outwards.", "n-type limit: 0.21 eV, counted from the conduction-band bottom into the gap. With the Fermi level there, the Ba vacancy (2−), the La vacancy (3−) and La on Bi (2−) cost nothing. This is in the growth that favours n-type doping most, with chemical potentials, counted from the elements at 0 K, of −4.30 eV for Ba, −7.03 eV for La, −1.35 eV for Bi and −1.50 eV for O, in equilibrium with solid Ba₂Bi₂O₅ from the Materials Project.", "In that growth, with the Fermi level at the conduction-band bottom, the formation energies, in the order in which the acceptors would pin it, are −0.41 eV for the Ba vacancy (2−), −0.62 eV for the La vacancy (3−), −0.41 eV for La on Bi (2−), 0.20 eV for Ba on La (−), 1.07 eV for O on La (5−), 1.07 eV for O on Ba (4−), 0.58 eV for interstitial O (2−), 1.77 eV for the Bi vacancy (5−), 1.27 eV for Ba on Bi (3−), 1.59 eV for O on Ba (3−, spin 1/2), 1.68 eV for O on La (3−), 3.06 eV for the Bi vacancy (4−, spin 1/2), 1.85 eV for the La vacancy (2−, spin 1/2), 2.31 eV for O on Ba (2−), 2.90 eV for Ba on Bi (2−, spin 1/2), 3.08 eV for O on La (2−, spin 1/2), 1.62 eV for interstitial O (−, spin 1/2), 1.63 eV for La on Bi (−, spin 1/2), 5.39 eV for O on Bi (3−), 6.80 eV for Bi on O (3−), 6.39 eV for O on Bi (2−, spin 1/2), 3.51 eV for O on Ba (−, spin 1/2), 5.12 eV for O on La (−) and 8.30 eV for O on Bi (−). For a lower form of O on Ba (2−), O on Bi (5−), La on O (−), La on O (3−), Bi on O (−) and a lower form of Bi on O (3−) there is only a rough estimate from PBEsol, by which each would pin the Fermi level later. Around the Ba vacancy (2−), its 7 nearest O (at first 2.71 to 3.15 Å away) move about 0.25 Å outwards.", "HSE06 often falls short in a gap this wide. DD-RSH-CAM, a hybrid whose exact exchange follows the crystal's screening in r²SCAN, puts the band edges 4.6 eV apart, by our DFT code and without spin–orbit coupling. In oxides that is often 0.5 eV or more too wide. With its edges in place of HSE06's, the same defects would give a p-type limit of 1.85 eV and an n-type limit of 0.67 eV. In our tests on four oxides and nitrides, published n-type limits lay within about 0.2 eV of DD-RSH-CAM's, and three p-type ones between the two hybrids'.", "O on Ba (2+), O on La (3+), O on La (2+), Bi on O (7+) and Bi on O (6+) are left out, since each doesn't hold that charge here, and takes electrons from the valence band or from distant atoms. O on La (4−), O on Bi (7−), Ba on O (2−) and Bi on O (2−) are left out, since each doesn't hold that charge here, and gives electrons to the conduction band or to distant atoms. Whether a defect holds a charge was tested only in PBEsol or r²SCAN, so a state that is left out might be held with the Fermi level between r²SCAN's band edge and HSE06's. The n-type limit lies beyond r²SCAN's own band edge, so such a state could pin the Fermi level sooner. One of the runs for O on Ba (4−) gave no usable energy, so a cheaper form may have been missed. A hole or an electron in a wide orbital that is made of a band's own states is taken to move with that band's edge from r²SCAN to HSE06. The formation energies above include that change, which is 2.57 eV for O on Bi (3+).", "A self-trapped electron in the perfect crystal, which isn't counted here, costs nothing with the Fermi level 0.39 eV below the conduction-band bottom, so by this method it pins the Fermi level there first."]}, "run_times": {"this_property": ["Our DFT code, r²SCAN single point (10 atoms, 60 k-points): 8 s on 4 vCPUs (AMD EPYC).", "Our DFT code, HSE06 single point with band energies (10 atoms, 60 k-points, bands at 6 k-points): 86 s on 16 vCPUs (AMD EPYC).", "Our DFT code, r²SCAN single point with band energies (10 atoms, 5×5×5 k-mesh, bands at 4 k-points): 12 s on 4 vCPUs (AMD EPYC).", "Our DFT code, r²SCAN DFPT Γ-point phonons, permittivity and Born charges with their ground state (10 atoms, 96 k-points, further k-points of its own for the field's response): 30 s on 16 vCPUs (AMD EPYC).", "pydefect, finite-size charge corrections, 176 runs: 1 to 5 s each on 4 vCPUs, summing to 6.6 min.", "Our DFT code, r²SCAN DFPT permittivity and Born charges with their ground state (10 atoms, 96 k-points, further k-points of its own for the field's response): 19 s on 16 vCPUs (AMD EPYC).", "Our DFT code, RPA@r²SCAN dielectric matrix at one q-point with its ground state (10 atoms, 4 k-points, 711 empty bands, 150 eV screening cutoff): 15 s on 16 vCPUs (AMD EPYC).", "Our DFT code, DD-RSH-CAM single point (10 atoms, 60 k-points): 68 s on 16 vCPUs (AMD EPYC).", "Our DFT code, DD-RSH-CAM's screened stand-in single point with band energies (10 atoms, 60 k-points, bands at 6 k-points): 2.1 min on 16 vCPUs (AMD EPYC).", "Its runs, timed or not, include those on the perfect crystal, and any on an element, but not those behind its hull of competing phases."]}}